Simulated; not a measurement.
{"formula": "Zn2SnGeN4", "space_group": "Pmn2_1", "property": "effective masses", "method": {"name": "r²SCAN without spin–orbit coupling or phonons, as the bare bands' conductivity masses, averaged over each edge's carriers at 300 K", "program": "The DFT code and BoltzTraP2 26.3.1"}, "notes": ["A carrier's mass is the harmonic mean over directions.", "The distance to the next band is the least at one k-point, among the states within 0.1 eV of the edge."], "caution": "Some of these results are doubtful; see the notes after them.", "values": {"electron_mass_mₑ": 0.14, "electron_masses_by_direction_mₑ": {"along a": 0.14, "along c": 0.14, "along b": 0.16}, "electron_density_of_states_mass_mₑ": 0.14, "effective_density_of_conduction_states_at_300_K_per_cm3": 1.3e+18, "conduction_bottom_at": "Γ", "distance_to_the_next_conduction_band_eV": 2.16, "hole_mass_mₑ": 0.89, "hole_masses_by_direction_mₑ": {"along a": 0.38, "along c": 2.6, "along b": 2.9}, "hole_density_of_states_mass_mₑ": 1.4, "effective_density_of_valence_states_at_300_K_per_cm3": 4.3e+19, "valence_top_at": "Γ", "distance_to_the_next_valence_band_eV": 0.11}, "structure": {"cell": {"a": 6.487, "b": 5.702, "c": 5.335}, "sites": [["Zn", "4b", 0.2491, 0.1661, 0], ["Sn", "2a", 0, 0.341, 0.5004], ["Ge", "2a", 0, 0.6719, 0.0016], ["N", "2a", 0, 0.3608, 0.8885], ["N", "2a", 0, 0.674, 0.3506], ["N", "4b", 0.2339, 0.8284, 0.8833]], "relaxed_in": "r²SCAN", "starting_structure": "a calculated one from the Alexandria database"}, "ground_state": {"method": "r²SCAN", "program": "dft", "energy_above_hull_meV_per_atom": 11, "magnetic_order": "none"}, "notes_on_the_results": {"notes": ["The gap of these bands, 1.03 eV, is well under HSE06's with spin–orbit coupling, 1.94, so a light band's mass is probably too light.", "The remaining notes are on the crystal's structure and ground state.", "At its size, the gap in r²SCAN is typically 20 to 40% too narrow, by our tests, and can be under half the real one."], "on_the_method": {"known_error": "These bands' gap is far from HSE06's, which our tests don't cover, and a light band's mass can then be off by a factor of two or more."}}, "run_times": {"this_property": ["r²SCAN single point with band energies (16 atoms, 48 k-points, bands at 63 k-points): 46 s on 4 vCPUs (Intel Xeon).", "r²SCAN single point with band energies, 5 runs (16 atoms, 48 k-points): from 18 s (bands at 120 k-points) to 46 s (bands at 252 k-points) on 16 vCPUs, summing to 2.8 min.", "BoltzTraP2, band interpolation and Boltzmann transport (16 atoms, 5 bands, 574 irreducible k-points): 18 s on 4 vCPUs (AMD EPYC).", "Together these used 49 vCPU-minutes."]}}